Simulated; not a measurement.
{"formula": "C20H18O8", "space_group": "P-1", "property": "relaxed structure and formation energy", "method": {"name": "r²SCAN+rVV10", "program": "dft", "known_error": "On molecular and organic crystals with hydrogen in our tests, none with a Hubbard U, it put 14 formation energies 0.1 eV per atom below their measured enthalpies, and made volumes 5% too small, on average. Its competing phases and elements may have used any of our builds. Put on one zero, their energies agreed within 0.13 meV per atom in nine of ten, but about one magnetic run in fifty ended in another state."}, "notes": ["The hull is built from a list of measured and predicted phases of these elements, in the same method. Most of those were relaxed by a learned potential and then loosely by DFT, which in a few left the potential's cell as it was.", "The formation energy leaves out zero-point energy, which matters with so much hydrogen.", "The cohesive energy is relative to free atoms, and not to free molecules.", "An organic compound can lie far above the hull and still keep, since its bonds change only over high barriers.", "The groups are judged by their atoms' distances, and leave out bonds to metals.", "A label such as C1 counts that element's sites, in the structure's order.", "The formation energy is relative to graphite, H₂ molecules and O₂ molecules.", "Our list of phases has no other structure of this formula, so none was compared."], "caution": "Some of these results are doubtful; see the notes after them.", "structure": {"cell": {"a": 6.622, "b": 7.678, "c": 9.201, "alpha": 66.39, "beta": 69.65, "gamma": 81.24}, "sites": [["C", "2i", 0.0023, 0.3131, 0.1763], ["C", "2i", 0.0136, 0.8544, 0.4422], ["C", "2i", 0.0312, 0.5367, 0.7572], ["C", "2i", 0.1806, 0.0533, 0.5175], ["C", "2i", 0.1881, 0.7386, 0.8498], ["C", "2i", 0.1969, 0.9069, 0.4588], ["C", "2i", 0.225, 0.4521, 0.7194], ["C", "2i", 0.3087, 0.9145, 0.962], ["C", "2i", 0.3839, 0.6526, 0.809], ["C", "2i", 0.4115, 0.5114, 0.7381], ["H", "2i", 0.0286, 0.7413, 0.3967], ["H", "2i", 0.1101, 0.5024, 0.2565], ["H", "2i", 0.2512, 0.339, 0.6722], ["H", "2i", 0.2372, 0.018, 0.0191], ["H", "2i", 0.3232, 0.0923, 0.5292], ["H", "2i", 0.3609, 0.7865, 0.0499], ["H", "2i", 0.3855, 0.7188, 0.379], ["H", "2i", 0.4452, 0.9736, 0.8499], ["H", "2i", 0.4757, 0.3125, 0.1735], ["O", "2i", 0.1409, 0.8676, 0.9185], ["O", "2i", 0.1795, 0.2381, 0.1371], ["O", "2i", 0.3874, 0.8195, 0.4237], ["O", "2i", 0.4065, 0.5636, 0.3055]], "relaxed_in": "r²SCAN+rVV10", "before_relaxation": {"source": "a measured one from the Crystallography Open Database", "space_group": "P-1", "cell": {"a": 6.679, "b": 8.117, "c": 9.238, "alpha": 69.16, "beta": 69.93, "gamma": 81.34}, "sites": [["C", "2i", 0.004, 0.3171, 0.1687], ["C", "2i", 0.016, 0.8657, 0.4351], ["C", "2i", 0.0317, 0.5432, 0.7546], ["C", "2i", 0.1781, 0.0449, 0.5225], ["C", "2i", 0.1856, 0.7323, 0.8571], ["C", "2i", 0.1943, 0.9109, 0.4581], ["C", "2i", 0.2225, 0.4639, 0.7148], ["C", "2i", 0.3053, 0.9109, 0.9641], ["C", "2i", 0.3796, 0.6524, 0.814], ["C", "2i", 0.4077, 0.5157, 0.7414], ["H", "2i", 0.0283, 0.7694, 0.3885], ["H", "2i", 0.0896, 0.4917, 0.2673], ["H", "2i", 0.2413, 0.3682, 0.6663], ["H", "2i", 0.2488, 0.0037, 0.0171], ["H", "2i", 0.3061, 0.0769, 0.5385], ["H", "2i", 0.3612, 0.807, 0.0393], ["H", "2i", 0.39, 0.7233, 0.3979], ["H", "2i", 0.4231, 0.9596, 0.8603], ["H", "2i", 0.4965, 0.3121, 0.1676], ["O", "2i", 0.1355, 0.8564, 0.9285], ["O", "2i", 0.18, 0.2506, 0.1241], ["O", "2i", 0.3887, 0.8253, 0.4191], ["O", "2i", 0.416, 0.5595, 0.2986]]}}, "values": {"formation_energy_eV_per_atom": -0.294, "energy_above_hull_meV_per_atom": 277, "cohesive_energy_eV_per_atom": 5.06, "band_gap_eV": 0.81, "gap_is_direct": false, "least_direct_gap_eV": 0.87, "density_g_per_cm3": 1.6, "volume_Å3_per_atom": 8.74, "magnetic_order": "none", "covalent_groups_of_non_metals_per_formula_unit": {"C7H6O3": 2, "C6H6O2": 1}, "dimensions_of_bonding": 0, "is_polar": false, "nearest_neighbours_Å": {"H–O": 1.01, "C–H": 1.08, "C–O": 1.23}, "neighbours": {"C1, C5, C6 and C10": "1 O at 1.23 to 1.33 Å and 2 C at 1.36 to 1.50 Å", "C2, C3, C4, C7 and C9": "1 H at 1.08 to 1.09 Å and 2 C at 1.34 to 1.47 Å (C–C–C 120 to 121°)", "C8": "3 H at 1.09 Å and 1 O at 1.44 Å", "H1, H2, H3, H4, H5, H6, H8 and H9": "1 C at 1.08 to 1.09 Å", "H7": "1 O at 1.01 Å, facing 1 O at 1.56 Å (O–H···O 175°)", "O1": "2 C at 1.32 and 1.44 Å (117° apart)", "O2 and O4": "1 C at 1.23 to 1.26 Å", "O3": "1 H at 1.01 Å and 1 C at 1.33 Å"}, "lowest_mixture_of_other_formulas": [{"formula": "H2O", "space_group": "R-3", "share_of_atoms": 0.522, "formation_energy_eV_per_atom": -1.067, "structure_is_from": "the Materials Project"}, {"formula": "C", "share_of_atoms": 0.424}, {"formula": "CH4", "space_group": "I-43m", "share_of_atoms": 0.054, "formation_energy_eV_per_atom": -0.258, "structure_is_from": "the Materials Project"}], "energy_above_that_mixture_meV_per_atom": 277}, "measured": ["Measured at 200 K: a = 6.679 Å, b = 8.117 Å, c = 9.238 Å, α = 69.16°, β = 69.93° and γ = 81.34° (Chemical Communications, 2006; COD 7100912). The relaxed volume is 8.6% smaller. In the measured cell, the relaxed fractional coordinates put every atom but H within 0.13 Å of its measured place, and every H within 0.23 Å. A measured place of H is often rough, above all where it was found with X-rays, which hardly see H and put it too near the atom that it is bonded to.", "Measured: volume 9.55 Å³/atom (200 K, diffraction)."], "notes_on_the_results": {"notes": ["DFT reaches this structure both by itself and after a learned potential has taken the relaxation's first steps. No distortion of lower symmetry was looked for, except any that an order of spins or orbitals brings, so the crystal may be unstable against one.", "Its volume ends 9% smaller than in the measured structure from which it began. The calculation leaves out thermal and zero-point expansion.", "The strongest bonds, judged by their lengths, form separate C₇H₆O₃ and C₆H₆O₂ groups, and the shortest contact between those is H–O at 1.56 Å. Between atoms other than H it is O–O at 2.57 Å.", "No moments survive from a start with parallel spins.", "The band gap is indirect, from the zone-boundary point k = (0.5, 0.5, 0) to the zone-boundary point k = (0, 0, 0.5). The least direct gap lies at the zone-boundary point k = (0.5, 0.5, 0). Here k is in the reciprocal axes of the conventional cell.", "In our tests on crystals of molecules, so narrow a gap in r²SCAN+rVV10 was typically 25 to 40% narrower than HSE06's, which may itself be too narrow."]}, "run_times": {"relaxation_and_ground_state": ["The learned potential PET-MAD, first guess at the structure, which DFT may not use (46 atoms): 30 s on 4 vCPUs (AMD EPYC).", "r²SCAN+rVV10 single point, 2 runs (46 atoms, spin-polarised): 12 s (36 k-points) and 14 s (24 k-points) on 16 vCPUs (AMD EPYC).", "r²SCAN+rVV10 relaxation, 5 runs (46 atoms): from 13 s (48 k-points, 2 steps) to 43 s (45 k-points, 17 steps) on 16 vCPUs (AMD EPYC), summing to 2.0 min.", "r²SCAN+rVV10 single point with band energies, 2 runs (46 atoms, 60 k-points): 14 s (bands at 45 k-points) and 19 s (bands at 197 k-points) on 16 vCPUs (AMD EPYC).", "Together these used 50 vCPU-minutes."]}}